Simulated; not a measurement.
{"formula": "MgRh3Ga2", "space_group": "P4/mmm", "property": "orbital make-up of the electronic states", "method": {"name": "r²SCAN, with Löwdin's projections of the states", "program": "our DFT code", "known_error": "In our tests on 61 crystals, our DFT code and VASP agreed within 0.05 eV on a centre and 1 point on a share nine times in ten, but another choice of orbitals often changes a share by 10 to 60% of itself, and typically moves a centre by 0.1 eV, or by 0.3 for an early metal's d and 0.7 for a metal's p."}, "notes": ["Our DFT code projects the states on free atoms' orbitals, made orthogonal by Löwdin's method, and our own script averages over energy, so counts and shares are approximate.", "A shell's centre is the mean energy of the middle 80% of its filled states, over all its element's atoms, and its marks are the means around their 10% and 90% points. Its count includes its share of the bonds, so a formally empty shell has one too.", "Energies are from the Fermi level, and states are counted down to −12 eV, or −17 for Ga 4s and Ga 4p. A shell may have gaps between its marks, so its centre is a mean and needn't be a level. Weight in a distant band can pull a mark far out, and the centre too.", "Densities of states are of both spins, and are converged to about 5%, except beside narrow peaks and in dips. Those at the Fermi level are averaged over about 0.1 eV, so beside a steep edge they take in its tail.", "The rest of the states lies in shells that aren't named, such as most elements' outer s, or in no orbital, as between the atoms. Most metals' empty p shells aren't projected on, so their neighbours' counts and shares take in part of that weight."], "values": {"filled_shells": {"Rh 4d": {"electrons_per_atom": 8.5, "centre_eV": -2.55, "lower_mark_eV": -4.7, "upper_mark_eV": -1.1}, "Ga 4s": {"electrons_per_atom": 1.0, "centre_eV": -7.64, "lower_mark_eV": -9.7, "upper_mark_eV": -4.0}, "Ga 4p": {"electrons_per_atom": 2.1, "centre_eV": -4.23, "lower_mark_eV": -8.0, "upper_mark_eV": -1.3}}, "states_at_the_fermi_level_per_eV_per_atom": 0.21, "mean_states_per_eV_per_atom_in_ranges_from_the_fermi_level": {"−1.5 to 0 eV": 0.73, "−0.3 to 0 eV": 0.24, "0 to 0.3 eV": 0.17, "0 to 1.5 eV": 0.32}, "shares_at_the_fermi_level_percent": {"Rh 4d": 71, "Ga 4p": 14, "Ga 4s": 2, "the rest": 13}, "states_at_the_fermi_level_per_eV_per_atom_of_its_element": {"Rh 4d": 0.3, "Ga 4s": 0.014, "Ga 4p": 0.086}}, "structure": {"cell": {"a": 3.025, "c": 9.097}, "sites": [["Mg", "1a", 0, 0, 0], ["Rh", "1d", 0.5, 0.5, 0.5], ["Rh", "2h", 0.5, 0.5, 0.1803], ["Ga", "2g", 0, 0, 0.3322]], "relaxed_in": "r²SCAN", "starting_structure": "a calculated one from the Open Quantum Materials Database"}, "ground_state": {"method": "r²SCAN", "program": "our DFT code", "energy_above_hull_meV_per_atom": 37, "magnetic_order": "none"}, "notes_on_the_results": {"notes": ["Within 1.5 eV of the Fermi level the density of states, per eV and atom and averaged over about 0.1 eV, is highest (1.70) at the lower end of that range. Within 1.5 eV of the Fermi level it is lowest (0.15) at +0.25 eV.", "The remaining notes are on the crystal's structure and ground state.", "The crystal lies 37 meV per atom above another structure of this formula, one built by analogy with a form of TmRh₃Ga₂, in space group P-3m1."]}, "run_times": {"this_property": ["Our DFT code, r²SCAN single point with density of states (6 atoms, 576 k-points, 3,872-point k-mesh for the density of states): 48 s on 4 vCPUs (Intel Xeon)."]}}